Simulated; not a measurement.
{"series": "Permittivity and gap: anatase TiO₂ with n times 1 In for Ti and 1 Ta for Ti, in the lowest arrangement found, stress-free", "what_changes": "the share", "about": "These values are gathered from the members' own records, and the series may have further members that aren't given here. A pair of members is compared in the methods that have both. The methods disagree on it if two put it in opposite orders, each by more than any stated margin, and it's otherwise too close to tell if one is within that margin. Signs are counted likewise. A percentage is null where the mean size is within the margin. Agreement between methods doesn't show that they're right.", "quantities": [{"quantity": "1000 over the mean static permittivity", "methods_and_checks": [{"for": ["n = 0"], "about": "DFT in VASP at 0 K, in small ordered cells, from structures that the learned potential PET-MAD proposed. Each functional has its own relaxations. A ferroelectric cell's permittivity is that of one frozen domain. So a dopant or strain that makes it more polar can lower it here, and yet raise it at room temperature, by bringing the Curie point nearer. No such permittivity has a check against measurements. Of the checks against measurements that bear on such cells, r²SCAN+rVV10 passed 1 and missed 2, as the members' records say."}, {"for": ["n = 1 in 16 formula units, Ti₁₄InTaO₃₂", "n = 1 in 8 formula units, Ti₆InTaO₁₆", "n = 2 in 8 formula units, Ti₄In₂Ta₂O₁₆", "n = 4 in 8 formula units, In₄Ta₄O₁₆"], "about": "DFT in VASP at 0 K, in small ordered cells, from structures that the learned potential PET-MAD proposed. Each functional has its own relaxations. A ferroelectric cell's permittivity is that of one frozen domain. So a dopant or strain that makes it more polar can lower it here, and yet raise it at room temperature, by bringing the Curie point nearer. No such permittivity has a check against measurements. Of the checks against measurements that bear on such cells, r²SCAN+rVV10 passed 1 and missed 3, as the members' records say. It missed the check of changes with doping and alloying. A doped cell is one arrangement in one shape of cell, either of which can decide the sign of a change."}], "members": [{"member": "n = 0", "PBEsol": 19.3, "LDA": 22.4}, {"member": "n = 1 in 16 formula units, Ti₁₄InTaO₃₂", "note": "As the cell repeats, its added In and Ta atoms form endless rows of sites under 4 Å apart. By formal charges, its ions' shifts give a polarisation in µC/cm² of 0.8 in r²SCAN+rVV10, 1.2 in PBEsol and 0.3 in the LDA. Its own record lists a doubt.", "PBEsol": 17.5, "LDA": 15.8}, {"member": "n = 1 in 8 formula units, Ti₆InTaO₁₆", "note": "As the cell repeats, its added In and Ta atoms form endless sheets of sites under 4 Å apart. By formal charges, its ions' shifts give a polarisation in µC/cm² of 0 in r²SCAN+rVV10, 1.2 in PBEsol and 0 in the LDA. Its own record lists a doubt.", "PBEsol": 6.1, "LDA": 15.6}, {"member": "n = 2 in 8 formula units, Ti₄In₂Ta₂O₁₆", "note": "As the cell repeats, its added In and Ta atoms form endless sheets of sites under 4 Å apart.", "PBEsol": 27.9, "LDA": 25.4}, {"member": "n = 4 in 8 formula units, In₄Ta₄O₁₆", "note": "As the cell repeats, its added In and Ta atoms form an endless network of sites under 4 Å apart.", "PBEsol": 81.7, "LDA": 85.5}], "agreement": {"margin": 0.7, "all methods": {"on_each_member's_sign": {"agree": 5, "disagree": 0}, "on_each_pair's_order": {"agree": 9, "disagree": 0, "too_close_to_tell": 1}}}}, {"quantity": "the permittivity between fields of ±1 MV/cm along the most polarisable axis", "methods_and_checks": [{"for": ["n = 0"], "about": "DFT in VASP at 0 K, in small ordered cells, from structures that the learned potential PET-MAD proposed. Each functional has its own relaxations. Of the checks against measurements that bear on such cells, r²SCAN+rVV10 passed none and missed 1, as the members' records say."}, {"for": ["n = 1 in 16 formula units, Ti₁₄InTaO₃₂", "n = 1 in 8 formula units, Ti₆InTaO₁₆", "n = 2 in 8 formula units, Ti₄In₂Ta₂O₁₆", "n = 4 in 8 formula units, In₄Ta₄O₁₆"], "about": "DFT in VASP at 0 K, in small ordered cells, from structures that the learned potential PET-MAD proposed. Each functional has its own relaxations. Of the checks against measurements that bear on such cells, r²SCAN+rVV10 passed none and missed 1, as the members' records say. A doped cell is one arrangement in one shape of cell, either of which can decide the sign of a change."}], "members": [{"member": "n = 0", "PBEsol": 62.6, "LDA": 53.1}, {"member": "n = 1 in 16 formula units, Ti₁₄InTaO₃₂", "note": "As the cell repeats, its added In and Ta atoms form endless rows of sites under 4 Å apart. Its own record lists a doubt.", "PBEsol": 69.5, "LDA": 56.2}, {"member": "n = 1 in 8 formula units, Ti₆InTaO₁₆", "note": "As the cell repeats, its added In and Ta atoms form endless sheets of sites under 4 Å apart. Its own record lists a doubt.", "PBEsol": 96.9, "LDA": 71.5}, {"member": "n = 2 in 8 formula units, Ti₄In₂Ta₂O₁₆", "note": "As the cell repeats, its added In and Ta atoms form endless sheets of sites under 4 Å apart.", "PBEsol": 49.6, "LDA": 42.5}, {"member": "n = 4 in 8 formula units, In₄Ta₄O₁₆", "note": "As the cell repeats, its added In and Ta atoms form an endless network of sites under 4 Å apart.", "PBEsol": 12.7, "LDA": 12.1}], "agreement": {"margin": 2.1, "all methods": {"on_each_member's_sign": {"agree": 5, "disagree": 0}, "on_each_pair's_order": {"agree": 10, "disagree": 0}}}}, {"quantity": "the gap, in eV", "methods_and_checks": [{"for": ["n = 0"], "about": "DFT in VASP at 0 K, in small ordered cells, from structures that the learned potential PET-MAD proposed. Each functional has its own relaxations, but for the hybrids and any G₀W₀, which are on the r²SCAN+rVV10 structures. Of the checks against measurements that bear on such cells, HSE06 passed 1 and missed none, as the members' records say."}, {"for": ["n = 1 in 16 formula units, Ti₁₄InTaO₃₂", "n = 1 in 8 formula units, Ti₆InTaO₁₆", "n = 2 in 8 formula units, Ti₄In₂Ta₂O₁₆", "n = 4 in 8 formula units, In₄Ta₄O₁₆"], "about": "DFT in VASP at 0 K, in small ordered cells, from structures that the learned potential PET-MAD proposed. Each functional has its own relaxations, but for the hybrids and any G₀W₀, which are on the r²SCAN+rVV10 structures. Of the checks against measurements that bear on such cells, HSE06 passed 1 and missed none, as the members' records say. A doped cell is one arrangement in one shape of cell, either of which can decide the sign of a change."}], "members": [{"member": "n = 0", "PBEsol": 2.14, "LDA": 2.11, "HSE06": 3.69, "dielectric-dependent hybrid": 3.5, "G₀W₀": 3.91}, {"member": "n = 1 in 16 formula units, Ti₁₄InTaO₃₂", "note": "As the cell repeats, its added In and Ta atoms form endless rows of sites under 4 Å apart. Its own record lists a doubt.", "PBEsol": 2.16, "LDA": 2.13, "HSE06": 3.69, "dielectric-dependent hybrid": 3.58}, {"member": "n = 1 in 8 formula units, Ti₆InTaO₁₆", "note": "As the cell repeats, its added In and Ta atoms form endless sheets of sites under 4 Å apart. Its own record lists a doubt.", "PBEsol": 2.08, "LDA": 2.05, "HSE06": 3.6, "dielectric-dependent hybrid": 3.55}, {"member": "n = 2 in 8 formula units, Ti₄In₂Ta₂O₁₆", "note": "As the cell repeats, its added In and Ta atoms form endless sheets of sites under 4 Å apart.", "PBEsol": 2.3, "LDA": 2.17, "HSE06": 3.82, "dielectric-dependent hybrid": 3.98}, {"member": "n = 4 in 8 formula units, In₄Ta₄O₁₆", "note": "As the cell repeats, its added In and Ta atoms form an endless network of sites under 4 Å apart.", "PBEsol": 3.63, "LDA": 3.67, "HSE06": 5.32, "dielectric-dependent hybrid": 5.87}], "agreement": {"margin": 0.02, "all methods": {"on_each_member's_sign": {"agree": 5, "disagree": 0}, "on_each_pair's_order": {"agree": 8, "disagree": 1, "too_close_to_tell": 1}}}}]}